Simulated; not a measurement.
{"formula": "YMgSn", "space_group": "I4/mmm", "property": "Bader charges", "method": {"name": "r²SCAN, with Bader's analysis of an all-electron density by linearised augmented plane waves (LAPW), on the structure that was relaxed by PAW", "program": "The DFT code, after a first analysis in the DFT code", "known_error": "LAPW is used since a first analysis by PAW showed a very flat density between the atoms. There a small change of the density can create, remove or multiply the electrons outside the atoms, and the DFT code warns that even a small error or strain can change an atom's charge by over 1 e. We give no figure for LAPW's own error, and these values are for one functional, one volume and one k-mesh, and for its default basis. A larger basis can still change or remove a faint maximum."}, "notes": ["A Bader charge is not an oxidation state: in a salt it's usually smaller, and in an alloy it also counts how the atoms share the space.", "Our own script averages the atoms' charges, and gives any maximum of the density on a bond between two like atoms of a non-metal or metalloid to those atoms.", "Electrons between the atoms, as in an electride, count as an atom's unless the density has a maximum there.", "The values leave out spin–orbit coupling."], "caution": "The crystal's structure or ground state is in some doubt; see the notes after the results.", "values": {"mean_charges_e": {"Y": 1.54, "Mg": 1.12, "Sn": -2.66}, "mean_basin_volumes_Å3": {"Y": 18.4, "Mg": 11.0, "Sn": 47.4}}, "structure": {"cell": {"a": 4.396, "c": 15.887}, "sites": [["Y", "4e", 0, 0, 0.1663], ["Mg", "4c", 0, 0.5, 0], ["Sn", "4e", 0, 0, 0.3643]], "relaxed_in": "r²SCAN", "starting_structure": "a calculated one from the Alexandria database"}, "ground_state": {"method": "r²SCAN", "program": "dft", "energy_above_hull_meV_per_atom": 0, "magnetic_order": "none"}, "notes_on_the_results": {"notes": ["LAPW finds no maxima of the density that belong to no atom, but a small change of the density could create some.", "A run by PAW on the same build, with a cutoff of 700 eV, has no electrons outside the atoms, and the same charges within 0.01 e.", "The remaining notes are on the crystal's structure and ground state.", "Learned potentials relaxed some other structures of this formula and put them higher, and DFT didn't calculate them, so one may still be lower."]}, "run_times": {"this_property": ["r²SCAN single point with Bader charges (6 atoms, 576 k-points): 14 s on 4 vCPUs (AMD EPYC).", "r²SCAN all-electron LAPW single point with Bader charges (6 atoms, 576 k-points): 55 s on 4 vCPUs (Intel Xeon).", "r²SCAN single point with Bader charges (6 atoms, 576 k-points, 700 eV cutoff): 15 s on 4 vCPUs (Intel Xeon).", "Together these used 5.6 vCPU-minutes."]}}